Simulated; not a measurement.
{"conductor": "CuAl2 (θ phase)", "space_group": "I4/mcm (140)", "shape": "a free-standing wire along [001]", "atoms_in_the_bare_cut's_repeat": "Al32Cu16", "nominal_diameter_nm_at_r²SCAN's_lattice": 1.35, "series": ["The wires of CuAl2 (θ phase) along [001]", "Conductors' bare wires of about 1.25 nm in diameter"], "about": "The ballistic conductance counts the channels that are open along the current, with the atoms at rest. It's the most that this perfect periodic structure could pass, with ideal contacts, and isn't a resistivity: a real line conducts far less once it's longer than a mean free path, and roughness can scatter its surface's states most.", "method": "Plane-wave PAW DFT in VASP, in r²SCAN, PBEsol and RPBE, at 450 eV, with the datasets Al and Cu, about 11 Å of vacuum and no dipole correction. The structure is r²SCAN's, and in PBEsol and RPBE it's scaled evenly to that method's own bulk volume, without being relaxed again. The self-consistent run, which gives the work function, has a Gaussian smearing of 0.06 eV, and k-points that span 60 Å or more. In its fixed potential we took the bands and their slopes at 42 k-points in r²SCAN, on a mesh that is 3 times as fine near the Fermi level. Our own script then continued each level linearly across its cell of that mesh, found the chemical potential at 300 K, and averaged the number of open channels over the electrons' energies. The bulk's values are calculated likewise, along the same direction. The nominal diameter and cross-section are those of a cylinder that holds the conductor's atoms at the bulk's mean volume for an atom. The excess energy is at 0 K, over as much of the bulk crystal as its atoms make. 1 fΩ m² is 10⁻¹⁵ Ω m², and one quantum is 77.5 µS.", "structure_found_by": "Of the round cuts of about this diameter through the crystal, we took the one that breaks the fewest bonds for its girth and keeps near the formula, by a count of bonds and not by DFT. It keeps r²SCAN's bulk lattice along its axis, in the shortest repeat. PBEsol relaxed all its atoms, both as cut and from a shaken start with no symmetry. The shaken one ended no lower, to within 13 meV, so r²SCAN then relaxed the other. Longer repeats and other packings weren't searched, so it needn't be the lowest form, and a real wire might reconstruct or break up. r²SCAN's relaxation has 0.1 eV of smearing, and k-points that span 40 Å or more. With those it also tried a start with parallel moments and one with mixed signs. No moment of 0.1 μB stayed that lowers the cell by 3 meV, so the final runs start with no spin.", "tests": "Our sums gave free electrons' exact conductance within 1% in one, two and three dimensions, but they can miscount at a node or a small gap, usually upwards, unless the mesh there is very fine. Several metals' bulk conductances are within about 1% of those that a second code, our DFT code, gave by another method, and CoSi's and CuAl2's within 3%. A finer mesh moved most tested bulks' by at most about 1%. In six wires, of Cu, Ru, Mo, NiAl, CoSi and NbAs, a cutoff of 600 eV, 5 Å more vacuum or denser k-points in the self-consistent run moved r²SCAN's conductance by at most 1.3%, its excess energy by 0.2% and its work function by 0.09 eV (2%). Two other settings matter more. ", "lab_check": "The conductance hasn't been checked against measurements. The work functions missed our check, on 24 clean faces of ten elements, in films of 1.5 nm or more, against Derry, Kern and Worth's recommended values (as arXiv:1902.07811 quotes them). On average r²SCAN's were 0.28 eV (5.9%) off, PBEsol's 0.20 eV (4.2%) and RPBE's 0.41 eV (8.7%), mostly too low, where our mark was 5%. Their changes between faces were 38 to 43% off, against a mark of 35%, though about 89% had the right sign.", "doubts": ["Some of these results are doubtful; see the notes after them."], "results": {"r²SCAN": {"ballistic_conductance_along": {"[001]": {"in_quanta_of_2e2_over_h": 7.29, "per_area_of_the_cross_section_per_fOhm_m2": 0.393, "the_bulk's_per_fOhm_m2": 1.11, "over_the_bulk's": 0.352, "quanta_with_the_chemical_potential_shifted_by_eV": {"-0.2": 6.13, "-0.1": 7.88, "+0.1": 7.02, "+0.2": 7.61}, "conductivity_over_the_bulk's_if_all_states_had_one_lifetime": 0.171}}, "density_of_states_at_the_chemical_potential_per_eV_and_atom_of_the_conductor": 0.329, "the_bulk's_density_of_states": 0.309, "work_function_eV": 4.27, "excess_energy_eV_per_atom": 0.359, "excess_energy_per_nominal_surface_J_m2": 1.35}, "PBEsol": {"lengths_scaled_by": 1.0025, "ballistic_conductance_along": {"[001]": {"in_quanta_of_2e2_over_h": 7.31, "per_area_of_the_cross_section_per_fOhm_m2": 0.392, "the_bulk's_per_fOhm_m2": 1.14, "over_the_bulk's": 0.343, "quanta_with_the_chemical_potential_shifted_by_eV": {"-0.2": 6.8, "-0.1": 8.02, "+0.1": 8.06, "+0.2": 7.29}, "conductivity_over_the_bulk's_if_all_states_had_one_lifetime": 0.169}}, "density_of_states_at_the_chemical_potential_per_eV_and_atom_of_the_conductor": 0.352, "the_bulk's_density_of_states": 0.327, "work_function_eV": 4.24, "excess_energy_eV_per_atom": 0.386, "excess_energy_per_nominal_surface_J_m2": 1.45}, "RPBE": {"lengths_scaled_by": 1.0202, "ballistic_conductance_along": {"[001]": {"in_quanta_of_2e2_over_h": 7.09, "per_area_of_the_cross_section_per_fOhm_m2": 0.367, "the_bulk's_per_fOhm_m2": 1.13, "over_the_bulk's": 0.325, "quanta_with_the_chemical_potential_shifted_by_eV": {"-0.2": 7.19, "-0.1": 7.72, "+0.1": 8.37, "+0.2": 7.08}, "conductivity_over_the_bulk's_if_all_states_had_one_lifetime": 0.156}}, "density_of_states_at_the_chemical_potential_per_eV_and_atom_of_the_conductor": 0.36, "the_bulk's_density_of_states": 0.335, "work_function_eV": 4.11, "excess_energy_eV_per_atom": 0.299, "excess_energy_per_nominal_surface_J_m2": 1.09}}, "agreement_on_the_conductance_per_area": {"[001]": {"range_across_methods_as_percent_of_their_mean": 7, "it_is": "below the bulk's in every method"}}, "inside_the_wire": {"about": "In r²SCAN. The shares of the conductance along [001] weigh each state by its projections on the atoms' spheres, which favour d orbitals.", "a_bond_joins_atoms_of_the_ideal_cut_within_A": 3.06, "percent_of_the_bulk's_bonds_lost": 17, "mean_change_in_a_bond's_length_percent": -0.8, "widest_distance_across_between_nuclei_A": 12.6, "percent_of_atoms_that_lost_a_bond": 58, "percent_of_the_conductance_on_those": 61}, "structure_in_r²SCAN": {"repeat_A": [[4.7938, 0.0, 0.0]], "currents'_directions": {"[001]": [1.0, 0.0, 0.0]}, "atoms_A": [["Cu", 1.197, 5.697, 9.859], ["Cu", 3.597, 5.697, 9.859], ["Al", 0.0, 6.3, 12.008], ["Al", 2.397, 5.025, 11.996], ["Al", 2.397, 7.79, 10.601], ["Al", 0.0, 3.527, 10.469], ["Al", 0.0, 7.828, 9.116], ["Al", 2.397, 7.729, 13.284], ["Al", 2.397, 3.6, 9.098], ["Cu", 3.6, 5.632, 14.165], ["Cu", 1.194, 5.632, 14.165], ["Al", 2.397, 6.469, 7.76], ["Al", 0.0, 8.893, 11.983], ["Al", 0.0, 5.03, 7.743], ["Al", 0.0, 3.586, 13.127], ["Al", 2.397, 2.45, 11.816], ["Cu", 3.612, 9.93, 9.96], ["Cu", 1.182, 9.93, 9.96], ["Al", 0.0, 7.771, 14.879], ["Al", 2.397, 9.144, 7.894], ["Al", 2.397, 3.486, 14.712], ["Cu", 3.584, 1.4, 9.792], ["Cu", 1.209, 1.4, 9.792], ["Al", 2.397, 10.477, 12.01], ["Al", 0.0, 7.853, 6.385], ["Al", 0.0, 2.288, 7.687], ["Cu", 1.188, 9.881, 14.056], ["Cu", 3.606, 9.881, 14.056], ["Al", 2.397, 3.67, 6.392], ["Cu", 3.587, 5.804, 5.639], ["Cu", 1.207, 5.804, 5.639], ["Al", 2.397, 6.259, 16.399], ["Al", 0.0, 5.061, 16.431], ["Al", 0.0, 0.77, 11.812], ["Cu", 1.208, 1.435, 13.853], ["Cu", 3.586, 1.435, 13.853], ["Al", 0.0, 10.796, 7.837], ["Al", 0.0, 12.295, 10.1], ["Al", 2.397, 8.831, 15.89], ["Al", 2.397, 1.279, 7.609], ["Al", 2.397, 11.846, 8.799], ["Al", 2.397, 7.959, 5.217], ["Al", 0.0, 11.591, 12.647], ["Al", 0.0, 2.533, 15.711], ["Al", 0.0, 3.694, 5.306], ["Cu", 1.196, 9.992, 5.887], ["Cu", 3.598, 9.992, 5.887], ["Al", 2.397, -0.171, 12.16]]}, "notes_on_the_results": {"doubts": ["An atom moved by 1.6 Å from the ideal cut, so this has partly rebuilt itself, and may no longer have the named faces or the crystal's packing."]}, "run_times": ["r²SCAN relaxation of a bulk crystal, in VASP, 2 runs (6 atoms): 89 to 274 s each on 16 vCPUs (AMD EPYC).", "r²SCAN bands of a bulk crystal, in VASP (6 atoms): 454 s on 32 vCPUs (AMD EPYC).", "PBEsol relaxation of a bulk crystal, in VASP, 2 runs (6 atoms): 40 to 126 s each on 16 vCPUs (AMD EPYC).", "PBEsol bands of a bulk crystal, in VASP (6 atoms): 163 s on 32 vCPUs (AMD EPYC).", "RPBE relaxation of a bulk crystal, in VASP, 2 runs (6 atoms): 39 to 134 s each on 16 vCPUs (AMD EPYC).", "RPBE bands of a bulk crystal, in VASP (6 atoms): 176 s on 32 vCPUs (Intel Xeon).", "PBEsol relaxation of a wire, in VASP, which ended unfinished, 2 runs (48 atoms): 2,644 to 5,082 s each on 32 vCPUs (AMD EPYC, Intel Xeon).", "PBEsol relaxation of a wire, in VASP, 2 runs (48 atoms): 799 to 1,588 s each on 32 vCPUs (AMD EPYC, Intel Xeon).", "r²SCAN relaxation of a wire, in VASP (48 atoms): 3,043 s on 32 vCPUs (AMD EPYC).", "r²SCAN single point of a wire, in VASP, 2 runs (48 atoms): 1,457 to 1,815 s each on 32 vCPUs (AMD EPYC, Intel Xeon).", "r²SCAN bands of a wire, in VASP (48 atoms): 5,546 s on 32 vCPUs (AMD EPYC).", "r²SCAN single point of a bulk crystal, in VASP (6 atoms): 137 s on 16 vCPUs (AMD EPYC).", "PBEsol bands of a wire, in VASP (48 atoms): 3,460 s on 32 vCPUs (AMD EPYC).", "PBEsol single point of a bulk crystal, in VASP (6 atoms): 90 s on 16 vCPUs (AMD EPYC).", "RPBE bands of a wire, in VASP (48 atoms): 2,120 s on 32 vCPUs (AMD EPYC).", "RPBE single point of a bulk crystal, in VASP (6 atoms): 90 s on 16 vCPUs (AMD EPYC)."]}